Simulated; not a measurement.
{"formula": "Al2GeO4F2", "space_group": "Pnma", "property": "point defect", "of": {"defect": "Sb on Ge's site"}, "method": {"name": "r²SCAN supercell at one k-point, searched from several starting structures in PBEsol, relaxed in VASP, given its energies by single points in our DFT code, corrected for its size, and set against HSE06's band edges", "program": "VASP 6.6.1 for the supercells' structures, with our DFT code for their energies, our DFT code for the band edges and the permittivity, and pydefect 0.10.1 for the correction", "known_error": "Twenty donors' levels were 0.15 eV from measured ones on average, but the seven deeper than 0.1 eV were 0.4 off and the worst 1.4; formation energies were 0.5 eV off for Schottky and Frenkel pairs, nearly all in halides, and a like calculation of neutral oxygen vacancies was 0.8 eV off. All those tests but the oxygen vacancies' had VASP's energies for the supercells, and not our DFT code's. The cells weren't relaxed again in our DFT code, which would usually change the energies only slightly. A capture's relaxation and emission peak are more sensitive to that."}, "notes": ["Charges from +1 to −1 were calculated, in a supercell of 72 atoms whose images lie 9.5 Å apart. There, at one mean-value k-point, away from Γ, VASP relaxed eleven defect structures with PBEsol, and then, with r²SCAN, the best at each charge that the defect held. A relaxation stops, often at its first step in the second functional, once it is predicted to gain under 4 meV more in the first or 8 meV in the second, and that gain is counted. One that runs out of steps may have up to 50 meV left. The size correction (after Kumagai and Oba) uses a static permittivity of 6.6 to 7.0 by axis.", "The remaining notes are on the crystal's structure and ground state.", "The gap in r²SCAN is typically 20 to 30% too narrow, by our tests."], "caution": "Some of these results are doubtful; see the notes after them.", "structure": {"cell": {"a": 8.988, "b": 8.529, "c": 4.758}, "sites": [["Al", "8d", 0.131, 0.082, 0.093], ["Ge", "4c", 0.4399, 0.25, 0.9003], ["O", "4c", 0.0345, 0.25, 0.2786], ["O", "4c", 0.2462, 0.25, 0.9563], ["O", "8d", 0.0088, 0.5838, 0.2063], ["F", "8d", 0.249, 0.5534, 0.8959]], "relaxed_in": "r²SCAN", "starting_structure": "a measured one from the Crystallography Open Database"}, "values": {"host_band_gap_eV": 6.47, "stable_charges": [1, 0, -1], "transition_levels": [{"charges": "+1/0", "above_valence_band_eV": 4.26, "below_conduction_band_eV": 2.21}, {"charges": "0/-1", "above_valence_band_eV": 4.59, "below_conduction_band_eV": 1.88}], "formation_energy_with_fermi_level_at_valence_band_top_eV": {"+1": -2.02, "0": 2.24, "-1": 6.83}, "formation_energy_with_fermi_level_in_mid_gap_eV": 1.22, "growth_for_these_energies": {"favours_the_defect": "most", "chemical_potentials_from_elements_at_0_K_eV": {"Sb": -0.59, "Ge": -1.99}, "in_equilibrium_with": ["solid AlF₃ from the Materials Project", "solid AlSbO₃ from Alexandria", "solid Al₄Sb₂O₉ (structure by analogy)", "solid AlSbO₄ from OQMD"]}, "unpaired_electrons": {"+1": 0, "0": 1, "-1": 0}, "capture_of_a_carrier": {"charge_before": 0, "captures": "hole", "zero_phonon_line_eV": 4.26, "relaxation_energy_eV": null, "mean_phonon_energy_meV": null, "huang_rhys_factor": null, "classical_barrier_to_nonradiative_capture_eV": null, "emission_peak_if_radiative_eV": null, "emission_width_at_300_K_eV": null}}, "ground_state": {"method": "r²SCAN", "program": "our DFT code", "energy_above_hull_meV_per_atom": 0, "magnetic_order": "none"}, "notes_on_the_results": {"notes": ["Aligned by the mean electrostatic potential, HSE06's valence-band top lies 0.92 eV below r²SCAN's, and its conduction-band bottom 0.30 eV above r²SCAN's, whose gap is 5.25 eV with the supercell's settings. Unless it is said below, a deep level stays put while those edges move, so its depth changes by that edge's shift.", "The formation energies and levels are from single points in our DFT code with r²SCAN, at the same k-point, on the structures that VASP relaxed: the perfect cell's and the defect's at charges of +1, 0 and −1. The elements' energies are our DFT code's too, as the chemical potentials are. The structures, the spins, the orbitals that decide which states count and the relaxation that follows a capture are VASP's. So are r²SCAN's own gap and band edges above, and the energy by which the perfect crystal traps a carrier, which therefore compares only roughly with the energies here.", "At a charge of +1, it has 4 O at 1.87 Å, where Ge had 4 O at 1.75 Å. At a charge of 0, with one unpaired electron and 93% of the atoms' spin on one Sb and four O, it has 4 O at 1.94 to 1.97 Å, where Ge had 4 O at 1.75 Å. At a charge of −1, it has 4 O at 1.96 to 2.37 Å, where Ge had 4 O at 1.75 Å, and lies 0.3 Å off the site, and one O atom has moved 0.9 Å away from the defect's site.", "At a charge of 0 the defect can capture a hole from the valence-band top, which frees 4.26 eV. The energy that the atoms then give to phonons is too sensitive to the small forces that were left on the initial structure, so it isn't given, and nor is what follows from it. Any error in HSE06's gap passes into these energies. The hole is taken from its band's edge, though by this method it first traps itself in this crystal, by 0.92 eV, which would lower the zero-phonon line by as much.", "F₂ and O₂ are taken as no richer than at 1000 K and 1 bar, and all else is at 0 K. With the Fermi level less than 2.02 eV above the valence-band top its energy is below zero, so it would form until it had pushed the Fermi level back.", "Only the nearest neighbours are listed, so longer bonds may be left out. HSE06 often makes so wide a gap too narrow, by a few tenths of an eV or, in the widest, by over 2 eV, so levels may lie further from one edge or both than is given, and one just inside the true gap may be missed. The edges' error also passes into the formation energies of charged states, and of those with a shallow or localised carrier."]}, "run_times": {"this_property": ["Our DFT code, r²SCAN single point (36 atoms, 24 k-points): 13 s on 4 vCPUs (AMD EPYC).", "Our DFT code, HSE06 single point (36 atoms, 16 k-points): 64 s on 16 vCPUs (AMD EPYC).", "Our DFT code, r²SCAN single point with band energies (36 atoms, 54 k-points, bands at 4 k-points): 11 s on 16 vCPUs (AMD EPYC).", "Our DFT code, r²SCAN DFPT Γ-point phonons, permittivity and Born charges with their ground state (36 atoms, 24 k-points, further k-points of its own for the field's response): 81 s on 16 vCPUs (AMD EPYC).", "pydefect, finite-size charge corrections, 12 runs: 2 to 3 s each on 4 vCPUs (AMD EPYC), summing to 25 s.", "Our DFT code, r²SCAN single point, 4 runs (72 atoms, 1 k-point): from 35 s (charged cell) to 56 s (spin-polarised) on 4 vCPUs (Intel Xeon), summing to 3.3 min.", "Its runs, timed or not, include those on the perfect crystal, and any on an element, but not those behind its hull of competing phases."]}}